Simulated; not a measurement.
{"formula": "RhGa", "space_group": "Pm-3m", "property": "orbital make-up of the electronic states", "method": {"name": "r²SCAN, with Löwdin's projections of the states", "program": "our DFT code", "known_error": "In our tests on 61 crystals, our DFT code and VASP agreed within 0.05 eV on a centre and 1 point on a share nine times in ten, but another choice of orbitals often changes a share by 10 to 60% of itself, and typically moves a centre by 0.1 eV, or by 0.3 for an early metal's d and 0.7 for a metal's p."}, "notes": ["Our DFT code projects the states on free atoms' orbitals, made orthogonal by Löwdin's method, and our own script averages over energy, so counts and shares are approximate.", "A shell's centre is the mean energy of the middle 80% of its filled states, over all its element's atoms, and its marks are the means around their 10% and 90% points. Its count includes its share of the bonds, so a formally empty shell has one too.", "Energies are from the Fermi level, and states are counted down to −12 eV, or −17 for Ga 4s and Ga 4p. A shell may have gaps between its marks, so its centre is a mean and needn't be a level. Weight in a distant band can pull a mark far out, and the centre too.", "Densities of states are of both spins, and are converged to about 5%, except beside narrow peaks and in dips. Those at the Fermi level are averaged over about 0.1 eV, so beside a steep edge they take in its tail.", "The rest of the states lies in shells that aren't named, such as most elements' outer s, or in no orbital, as between the atoms. Most metals' empty p shells aren't projected on, so their neighbours' counts and shares take in part of that weight."], "structure": {"cell": {"a": 3.003}, "sites": [["Rh", "1a", 0, 0, 0], ["Ga", "1b", 0.5, 0.5, 0.5]], "relaxed_in": "r²SCAN", "starting_structure": "a measured one from the Crystallography Open Database"}, "values": {"filled_shells": {"Rh 4d": {"electrons_per_atom": 8.4, "centre_eV": -3.32, "lower_mark_eV": -5.9, "upper_mark_eV": -1.7}, "Ga 4s": {"electrons_per_atom": 1.0, "centre_eV": -8.35, "lower_mark_eV": -10.5, "upper_mark_eV": -4.8}, "Ga 4p": {"electrons_per_atom": 2.0, "centre_eV": -5.02, "lower_mark_eV": -9.0, "upper_mark_eV": -1.9}}, "states_at_the_fermi_level_per_eV_per_atom": 0.3, "mean_states_per_eV_per_atom_in_ranges_from_the_fermi_level": {"−1.5 to 0 eV": 0.23, "−0.3 to 0 eV": 0.23, "0 to 0.3 eV": 0.68, "0 to 1.5 eV": 0.47}, "shares_at_the_fermi_level_percent": {"Rh 4d": 63, "Ga 4p": 24, "Ga 4s": 9, "the rest": 4}, "states_at_the_fermi_level_per_eV_per_atom_of_its_element": {"Rh 4d": 0.37, "Ga 4s": 0.055, "Ga 4p": 0.14}}, "ground_state": {"method": "r²SCAN", "program": "our DFT code", "energy_above_hull_meV_per_atom": 0, "magnetic_order": "none"}, "notes_on_the_results": {"notes": ["Within 1.5 eV of the Fermi level the density of states, per eV and atom and averaged over about 0.1 eV, is highest (0.89) at +0.25 eV. It stays above half of that from +0.08 to +0.62 eV. Within 1.5 eV of the Fermi level it is lowest (0.17) at −0.50 eV."]}, "run_times": {"this_property": ["Our DFT code, r²SCAN single point with density of states (2 atoms, 12×12×12 k-mesh, 22×22×22 k-mesh for the density of states): 3 s on 4 vCPUs (AMD EPYC)."]}}